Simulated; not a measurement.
{"formula": "HfTi4Rh", "space_group": "C2/m", "property": "magnetic ordering temperature, exchange couplings and magnons", "method": {"name": "r²SCAN linear response, with a classical Monte Carlo", "program": "The DFT code and UppASD 6.0.2"}, "notes": ["The spins are turned slightly, with all the electrons free to relax, and the energy is mapped on E = −Σ J e·e over pairs of unit vectors, so a positive J favours parallel spins.", "The Curie–Weiss temperature is much rougher than an ordering temperature, and can have the wrong sign where couplings compete.", "A coupling's neighbours are the number of such pairs that an atom of its first site has, on average.", "An element's sites are numbered as they come in the structure.", "The values leave out spin–orbit coupling."], "caution": "Some of these results are doubtful; see the notes after them.", "values": {"neel_temperature_K": 58, "mean_field_temperature_K": 87, "curie_weiss_temperature_K": -44, "model_keeps_the_order": true, "magnon_bandwidth_meV": 157, "fastest_magnon_speed_km_per_s": 42, "slowest_magnon_speed_km_per_s": 22, "mean_spins_with_what_they_induce_μB": {"Ti1": 0.33, "Ti2": 0.33}, "chief_couplings": [{"pair": "Ti1–Ti2", "distance_Å": 2.68, "neighbours": 1, "spins": "parallel", "J_meV": 0.52}, {"pair": "Ti1–Ti2", "distance_Å": 2.87, "neighbours": 1, "spins": "parallel", "J_meV": 1.96}, {"pair": "Ti1–Ti2", "distance_Å": 3.04, "neighbours": 2, "spins": "opposed", "J_meV": -6.87}, {"pair": "Ti1–Ti2", "distance_Å": 3.08, "neighbours": 1, "spins": "opposed", "J_meV": 1.65}, {"pair": "Ti1–Ti1", "distance_Å": 2.71, "neighbours": 2, "spins": "opposed", "J_meV": 0.42}, {"pair": "Ti1–Ti1", "distance_Å": 3.67, "neighbours": 1, "spins": "opposed", "J_meV": -1.7}, {"pair": "Ti1–Ti1", "distance_Å": 5.11, "neighbours": 1, "spins": "opposed", "J_meV": 1.35}, {"pair": "Ti2–Ti2", "distance_Å": 2.94, "neighbours": 2, "spins": "opposed", "J_meV": -2.65}, {"pair": "Ti2–Ti2", "distance_Å": 3.16, "neighbours": 1, "spins": "opposed", "J_meV": -1.9}]}, "structure": {"cell": {"a": 9.713, "b": 4.567, "c": 5.503, "beta": 122.64}, "sites": [["Hf", "2a", 0, 0, 0], ["Ti", "4i", 0.3002, 0, 0.6581], ["Ti", "4i", 0.3436, 0, 0.1827], ["Rh", "2c", 0, 0, 0.5]], "relaxed_in": "r²SCAN", "starting_structure": "a calculated one from the Alexandria database"}, "ground_state": {"method": "r²SCAN", "program": "dft", "energy_above_hull_meV_per_atom": 35, "magnetic_order": "antiferromagnetic", "kind_of_order_is_decided_in_this_method": false}, "notes_on_the_results": {"notes": ["The state that began with all its spins parallel has lost its moments, and lies 2.7 meV per spin above this order in r²SCAN, which is far less than parallel spins do in the model. So its spins don't follow the model, and none of these values can be relied on.", "In this calculation it is a metal.", "All of one atom's couplings add up to: Ti1 +21.4, Ti2 +23.5 meV. In such a sum each counts as positive where it favours this order. The model fades them out between 12 and 24 Å, and each sum is of the faded ones, though the chief couplings are given whole. Couplings that aren't listed change these sums markedly. In the model, parallel spins lie 17 meV per spin above this order, with the structure held.", "In the model this order is stable against every small turn, so no spiral, canting or other order lies lower.", "Moments this small change their size as they turn, which the model leaves out, so the temperatures may be wrong by a factor of two or more. Couplings that oppose this order cancel 35% of those that favour it. The Monte Carlo's figure is sensitive to errors in that share.", "The magnons are from linear spin-wave theory without anisotropy. The higher magnons would be broadened by the electrons' spin flips. The model holds these small moments at a fixed size, so its magnons may be far off.", "The response is on a k-mesh of 972 points, with a smearing of 0.1 eV.", "A metal's distant couplings converge slowly. In our test on 142 metals of up to 16 atoms, by the force theorem, a k-mesh 1.5 times as fine, with the couplings faded out by 36 Å, changed the mean-field temperature by a median 1%. It changed those stiffnesses and magnon speeds that we would give as values by a median 3%, and one in ten by over 14%, and it reversed the order's stability against small turns in 9 of the metals.", "The remaining notes are on the crystal's structure and ground state.", "The magnetic order is undecided, since the lowest states are too close to rank with confidence. DFT often gives a metal weak moments that the real one lacks, so this one's may not be real."]}, "run_times": {"this_property": ["r²SCAN single point (6 atoms, 144 k-points, spin-polarised, light settings): 14 s on 4 vCPUs (AMD EPYC).", "r²SCAN single point with exchange couplings (6 atoms, 972 k-points, spin-polarised): 20 min on 16 vCPUs (Intel Xeon).", "UppASD, classical Heisenberg Monte Carlo temperature scan with the model's ground state and spin waves (4 spins and 4,502 couplings per cell, supercells of some thousands of spins): 7.3 min on 4 vCPUs (AMD EPYC).", "Together these used 6.0 vCPU-hours."]}}